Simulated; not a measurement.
{"material": "ScAl₃ on InGaP₂(001)", "family": "metallic compounds on III–V and II–VI semiconductors", "design": {"semiconductor": "InGaP2", "face": "(001)", "contact": "ScAl3"}, "name": "ScAl₃ on InGaP₂(001)", "semiconductor": "InGaP2", "semiconductor_face": "(001)", "contact": "ScAl3", "contact_structure": "Cu₃Au type", "contact_space_group": "Pm-3m", "spin": "none, so any magnetic order is left out", "terminating_element": null, "segregated_element": null, "method": "Periodic cells of alternating semiconductor and contact, each with two interfaces and its own orientation of the contact, which takes the strain. The learned potential PET-MAD chose each cell's endings and arrangement. Our DFT code then relaxed all but the semiconductor's middle in r²SCAN (PAW, 480 eV). A barrier joins r²SCAN's Fermi level to the bulk's HSE06 band edges through the electrostatic potential in that middle, with spin–orbit coupling in the valence edge. It and the interface energy are means of the cell's two interfaces. The interface energy is against the bulk semiconductor and the strained contact, whose strain energy is the learned potential's, at the chemical potentials given, which are in the middle of any range that is left free, and against the pure element for any added atoms. That with no reservoir has each cell at the potentials that favour it least, of those that the two crystals allow with the difference between the two mixed elements held as given. A relaxation has settled once its forces are under 0.12 eV/Å and the next step promises under 0.03 eV, or once they are under 0.35 eV/Å and two steps have gained under 0.03 eV.", "check_against_measurements": {"summary": "This method failed its comparison with measurements on such contacts. Against 47 published barriers of cleanly laid contacts on III–V crystals, nearly all pure metals and two on an antimony-covered face, it was 0.30 eV off (root mean square), and 0.19 eV too low on average. The difference between two contacts on one crystal was 0.22 eV off, which is worse than the 0.17 eV of predicting none, though the difference between two semiconductors under one metal did beat that. These compounds, the ordered alloys and interface energies are unchecked. So these values are this method's, and aren't known to be a real contact's.", "properties": {}}, "notes": ["every interface is clean and at 0 K; the search lets the outer 3 to 4 Å of each crystal mix, which for a reactive metal can take up most or all of the contact, as that may be only 11 Å thick", "the search is short and can miss the lowest arrangement, and the barriers have no image lowering or band bending", "the k-mesh is shifted to leave out the zone's centre, so states at a band's very edge aren't sampled; a negative barrier means that the Fermi level lies in the band, and its size is rough", "VASP supplied the band edges' small steps from the k-mesh to the true extrema, and the spin–orbit shift", "the two mixed elements' chemical potentials differ as the energies of formation of InP and GaP do, or as nearly as the contact allows", "InGaP₂ is an ordered crystal, which stands for the alloy with equal parts"], "caution": "Some of these results are doubtful; see the notes after them.", "electron_barrier_eV": 0.73, "hole_barrier_eV": 1.01, "hse06_band_gap_eV": 1.73, "interface_energy_J_per_m2": 0.39, "interface_energy_with_no_reservoir_J_per_m2": 1.03, "values_are": "means over the cells", "cells_without_a_result": 0, "barrier_standard_error_eV": 0.24, "barrier_standard_error_is": "from these cells' scatter", "chemical_potentials_against_the_elements_eV": {"In": -0.35, "Ga": -0.64, "P": -0.35, "Sc": -0.98, "Al": -0.33}, "cells": [{"contact_face": "(100)", "contact_strains_percent": [-2.1, -2.1], "area_angstrom2": 64.1, "formula": "Al39Ga16In16P37Sc16", "electron_barrier_eV": 0.96, "hole_barrier_eV": 0.77, "interface_energy_J_per_m2": 0.29, "k_mesh": [4, 4, 1], "largest_force_eV_per_angstrom": 0.07, "relaxation_settled": true, "thickest_mixed_layer_angstrom": 0.6, "contact_atoms": 55, "contact_atoms_over_3.6_angstrom_from_the_semiconductors": 36, "structure_from_the_learned_potential": {"lattice_angstrom": [[8.004, 0.0, 0.0], [0.0, 8.004, 0.0], [-1.995, 1.972, 39.151]], "species": ["Al", "Al", "Al", "Al", "Al", "Al", "Al", "Al", "Al", "Al", "Al", "Al", "Sc", "Sc", "Sc", "Sc", "P", "P", "P", "P", "In", "In", "In", "In", "P", "P", "P", "P", "Ga", "Ga", "Ga", "Ga", "P", "P", "P", "P", "In", "In", "In", "In", "P", "P", "P", "P", "Ga", "Ga", "Ga", "Ga", "P", "P", "P", "P", "In", "In", "In", "In", "P", "P", "P", "P", "Ga", "Ga", "Ga", "Ga", "P", "P", "P", "P", "In", "In", "In", "In", "P", "P", "P", "P", "Ga", "Ga", "Ga", "Ga", "P", "P", "P", "P", "Sc", "Sc", "Sc", "Sc", "Al", "Al", "Al", "P", "Al", "Al", "Al", "Al", "Al", "Al", "Al", "Al", "Sc", "Sc", "Sc", "Sc", "Al", "Al", "Al", "Al", "Al", "Al", "Al", "Al", "Al", "Al", "Al", "Al", "Sc", "Sc", "Sc", "Sc", "Al", "Al", "Al", "Al"], "cartesian_positions_angstrom": [[1.997, 4.018, -15.389], [5.999, 4.019, -15.387], [1.997, 0.018, -15.389], [5.999, 0.016, -15.387], [7.998, 2.017, -15.352], [3.996, 2.017, -15.352], [7.998, 6.019, -15.353], [3.997, 6.019, -15.353], [1.999, 2.017, -13.356], [6.001, 6.019, -13.356], [6.001, 2.017, -13.357], [1.999, 6.019, -13.359], [8.001, 4.019, -13.265], [3.999, 0.016, -13.265], [3.999, 4.019, -13.265], [8.001, 0.016, -13.265], [1.996, 0.002, -11.574], [5.998, 4.004, -11.573], [5.998, 0.003, -11.573], [1.996, 4.005, -11.574], [6.005, 2.006, -9.89], [2.003, 2.006, -9.89], [6.005, 6.008, -9.89], [2.003, 6.008, -9.89], [4.003, 6.008, -8.332], [4.003, 2.006, -8.332], [0.002, 6.008, -8.332], [0.002, 2.006, -8.332], [0.003, 0.005, -7.023], [0.003, 4.008, -7.023], [4.005, 8.009, -7.023], [4.005, 4.008, -7.023], [6.007, -0.0, -5.72], [6.007, 4.002, -5.72], [2.005, 8.004, -5.72], [2.005, 4.002, -5.72], [6.003, 6.003, -4.164], [6.003, 2.001, -4.164], [2.001, 6.003, -4.164], [2.001, 2.001, -4.164], [8.004, 6.003, -2.616], [0.0, 2.001, -2.616], [4.002, 6.003, -2.616], [4.002, 2.001, -2.616], [0.0, 0.0, -1.308], [0.0, 4.002, -1.308], [4.002, 8.004, -1.308], [4.002, 4.002, -1.308], [6.003, 0.0, 0.0], [6.003, 4.002, 0.0], [2.001, 8.004, 0.0], [2.001, 4.002, 0.0], [6.003, 6.003, 1.549], [6.003, 2.001, 1.549], [2.001, 6.003, 1.549], [2.001, 2.001, 1.549], [8.004, 6.003, 3.098], [0.0, 2.001, 3.098], [4.002, 6.003, 3.098], [4.002, 2.001, 3.098], [0.0, 0.0, 4.406], [0.0, 4.002, 4.406], [4.002, 8.004, 4.406], [4.002, 4.002, 4.406], [6.01, -0.006, 5.716], [6.016, 3.996, 5.706], [1.994, 7.999, 5.716], [1.989, 3.997, 5.706], [1.98, 2.004, 7.265], [6.018, 5.991, 7.265], [1.981, 5.992, 7.265], [6.018, 2.003, 7.266], [3.999, 2.014, 8.774], [4.0, 5.97, 8.776], [8.002, 6.0, 8.864], [8.002, 1.979, 8.865], [4.0, 7.994, 10.011], [4.0, 3.991, 10.106], [8.003, 3.99, 10.153], [8.002, 7.99, 10.224], [2.139, 7.994, 11.451], [5.861, 7.992, 11.451], [2.034, 3.993, 11.598], [5.966, 3.993, 11.599], [6.136, 1.891, 13.241], [1.869, 1.892, 13.244], [6.135, 6.092, 13.245], [1.868, 6.092, 13.246], [3.999, 3.993, 13.322], [4.001, 7.992, 13.319], [8.004, 3.991, 13.425], [8.001, 7.995, 13.903], [4.003, 1.998, 15.291], [4.003, 5.988, 15.292], [5.981, 3.99, 15.39], [2.02, 3.991, 15.391], [5.997, 7.993, 15.48], [2.005, 7.993, 15.481], [8.004, 2.019, 15.503], [8.004, 5.965, 15.504], [2.021, 5.988, 17.516], [2.022, 1.993, 17.516], [5.984, 5.989, 17.516], [5.982, 1.992, 17.517], [4.004, 7.992, 17.558], [4.004, 3.991, 17.47], [8.005, 7.993, 17.558], [8.005, 3.989, 17.557], [2.0, 7.992, 19.604], [2.001, 3.989, 19.6], [6.003, 7.992, 19.605], [6.002, 3.99, 19.6], [4.003, 5.988, 19.597], [4.003, 1.994, 19.598], [8.005, 5.994, 19.601], [8.005, 1.989, 19.601], [2.004, 5.989, 21.681], [2.004, 1.99, 21.682], [6.003, 5.989, 21.681], [6.003, 1.99, 21.681], [4.005, 7.992, 21.683], [4.005, 3.99, 21.688], [8.007, 7.992, 21.689], [8.007, 3.99, 21.678]]}, "structure_relaxed_in_r2scan": {"lattice_angstrom": [[8.004, 0.0, 0.0], [0.0, 8.004, 0.0], [-1.994, 1.968, 39.185]], "species": ["Al", "Al", "Al", "Al", "Al", "Al", "Al", "Al", "Al", "Al", "Al", "Al", "Sc", "Sc", "Sc", "Sc", "P", "P", "P", "P", "In", "In", "In", "In", "P", "P", "P", "P", "Ga", "Ga", "Ga", "Ga", "P", "P", "P", "P", "In", "In", "In", "In", "P", "P", "P", "P", "Ga", "Ga", "Ga", "Ga", "P", "P", "P", "P", "In", "In", "In", "In", "P", "P", "P", "P", "Ga", "Ga", "Ga", "Ga", "P", "P", "P", "P", "In", "In", "In", "In", "P", "P", "P", "P", "Ga", "Ga", "Ga", "Ga", "P", "P", "P", "P", "Sc", "Sc", "Sc", "Sc", "Al", "Al", "Al", "P", "Al", "Al", "Al", "Al", "Al", "Al", "Al", "Al", "Sc", "Sc", "Sc", "Sc", "Al", "Al", "Al", "Al", "Al", "Al", "Al", "Al", "Al", "Al", "Al", "Al", "Sc", "Sc", "Sc", "Sc", "Al", "Al", "Al", "Al"], "cartesian_positions_angstrom": [[1.998, 4.023, -15.424], [6.0, 4.023, -15.425], [1.998, 0.018, -15.424], [6.0, 0.018, -15.425], [8.001, 2.022, -15.412], [3.999, 2.022, -15.412], [7.999, 6.024, -15.407], [4.001, 6.024, -15.407], [1.999, 2.022, -13.478], [6.001, 6.024, -13.48], [6.001, 2.022, -13.486], [1.999, 6.024, -13.471], [8.0, 4.019, -13.264], [4.002, 0.023, -13.264], [4.002, 4.019, -13.264], [8.0, 0.023, -13.264], [1.999, 0.0, -11.568], [6.001, 4.006, -11.561], [6.001, 0.0, -11.561], [1.999, 4.007, -11.568], [6.004, 2.004, -9.889], [2.002, 2.005, -9.89], [6.003, 6.006, -9.887], [2.001, 6.007, -9.886], [4.003, 6.005, -8.324], [4.002, 2.003, -8.325], [0.0, 6.005, -8.324], [0.001, 2.003, -8.326], [0.001, 0.002, -7.021], [0.001, 4.004, -7.021], [4.002, 8.006, -7.021], [4.002, 4.004, -7.021], [6.004, 0.0, -5.711], [6.004, 4.002, -5.711], [2.002, 8.004, -5.71], [2.002, 4.002, -5.71], [6.003, 6.003, -4.164], [6.003, 2.001, -4.164], [2.001, 6.003, -4.164], [2.001, 2.001, -4.164], [8.004, 6.003, -2.616], [0.0, 2.001, -2.616], [4.002, 6.003, -2.616], [4.002, 2.001, -2.616], [0.0, 0.0, -1.308], [0.0, 4.002, -1.308], [4.002, 8.004, -1.308], [4.002, 4.002, -1.308], [6.003, 0.0, 0.0], [6.003, 4.002, 0.0], [2.001, 8.004, 0.0], [2.001, 4.002, 0.0], [6.003, 6.003, 1.549], [6.003, 2.001, 1.549], [2.001, 6.003, 1.549], [2.001, 2.001, 1.549], [8.004, 6.003, 3.098], [0.0, 2.001, 3.098], [4.002, 6.003, 3.098], [4.002, 2.001, 3.098], [0.0, 0.0, 4.406], [0.0, 4.002, 4.406], [4.002, 8.004, 4.406], [4.002, 4.002, 4.406], [6.011, -0.002, 5.713], [6.016, 4.0, 5.708], [1.993, 8.002, 5.713], [1.988, 4.0, 5.708], [1.982, 2.002, 7.262], [6.022, 5.997, 7.262], [1.982, 5.997, 7.262], [6.022, 2.001, 7.262], [4.002, 2.019, 8.76], [4.002, 5.974, 8.76], [8.004, 6.012, 8.858], [8.004, 1.979, 8.858], [4.004, 7.998, 9.993], [4.003, 3.996, 10.105], [8.006, 3.995, 10.148], [8.005, 7.996, 10.226], [2.159, 7.996, 11.449], [5.847, 7.996, 11.45], [2.04, 3.993, 11.608], [5.966, 3.993, 11.608], [6.155, 1.876, 13.258], [1.854, 1.876, 13.258], [6.155, 6.109, 13.258], [1.854, 6.109, 13.258], [4.004, 3.992, 13.4], [4.004, 7.995, 13.42], [8.007, 3.992, 13.559], [8.007, 7.994, 13.85], [4.004, 2.016, 15.351], [4.004, 5.968, 15.35], [5.978, 3.992, 15.425], [2.031, 3.992, 15.425], [5.992, 7.994, 15.502], [2.017, 7.994, 15.502], [8.007, 2.028, 15.558], [8.007, 5.955, 15.557], [2.023, 5.992, 17.53], [2.023, 1.99, 17.531], [5.987, 5.993, 17.53], [5.987, 1.99, 17.531], [4.005, 7.994, 17.545], [4.005, 3.991, 17.505], [8.007, 7.993, 17.566], [8.007, 3.991, 17.558], [2.003, 7.993, 19.603], [2.006, 3.991, 19.598], [6.007, 7.993, 19.603], [6.004, 3.991, 19.598], [4.005, 5.994, 19.612], [4.005, 1.988, 19.612], [8.007, 5.994, 19.618], [8.007, 1.987, 19.619], [2.005, 5.993, 21.67], [2.005, 1.988, 21.67], [6.006, 5.993, 21.67], [6.006, 1.988, 21.67], [4.005, 7.993, 21.68], [4.005, 3.991, 21.68], [8.007, 7.993, 21.675], [8.008, 3.991, 21.67]]}}, {"contact_face": "(100)", "contact_strains_percent": [-2.1, -2.1], "area_angstrom2": 80.1, "formula": "Al48Ga20In20P46Sc21", "electron_barrier_eV": 0.49, "hole_barrier_eV": 1.24, "interface_energy_J_per_m2": 0.49, "k_mesh": [4, 4, 1], "largest_force_eV_per_angstrom": 0.063, "relaxation_settled": true, "thickest_mixed_layer_angstrom": 1.1, "contact_atoms": 69, "contact_atoms_over_3.6_angstrom_from_the_semiconductors": 49, "structure_from_the_learned_potential": {"lattice_angstrom": [[4.002, 8.004, 0.0], [-8.004, 4.002, 0.0], [-2.125, -1.778, 39.168]], "species": ["Al", "Al", "Al", "Al", "Al", "Al", "Al", "Al", "Al", "Al", "Al", "Al", "Sc", "Sc", "Sc", "Sc", "Al", "Al", "Sc", "P", "P", "P", "P", "P", "P", "In", "In", "In", "In", "In", "P", "P", "P", "P", "P", "Ga", "Ga", "Ga", "Ga", "Ga", "P", "P", "P", "P", "P", "In", "In", "In", "In", "In", "P", "P", "P", "P", "P", "Ga", "Ga", "Ga", "Ga", "Ga", "P", "P", "P", "P", "P", "In", "In", "In", "In", "In", "P", "P", "P", "P", "P", "Ga", "Ga", "Ga", "Ga", "Ga", "P", "P", "P", "P", "P", "In", "In", "In", "In", "In", "P", "P", "P", "P", "P", "Ga", "Ga", "Ga", "Ga", "Ga", "Sc", "P", "P", "P", "P", "P", "Sc", "Sc", "Sc", "Sc", "Al", "Sc", "Al", "Al", "Al", "Al", "Al", "Al", "Al", "Al", "Al", "Al", "Al", "Al", "Al", "Sc", "Sc", "Sc", "Sc", "Sc", "Al", "Al", "Al", "Al", "Al", "Al", "Al", "Al", "Al", "Al", "Al", "Al", "Al", "Al", "Al", "Sc", "Sc", "Sc", "Sc", "Sc", "Al", "Al", "Al", "Al", "Al"], "cartesian_positions_angstrom": [[2.299, 8.579, -15.462], [-6.496, 7.007, -15.452], [-1.348, 3.433, -15.432], [1.868, 5.79, -15.402], [-0.914, 6.239, -15.394], [-3.73, 6.649, -15.386], [-6.863, 4.097, -15.377], [-4.147, 3.754, -15.332], [-0.508, 8.998, -15.311], [-3.301, 9.409, -15.291], [-0.039, 1.754, -13.625], [-2.517, 5.28, -13.436], [0.259, 4.527, -13.321], [-2.701, 2.17, -13.254], [-5.328, 5.502, -13.257], [3.269, 7.06, -13.23], [-0.23, 7.526, -13.012], [-3.878, 8.072, -12.989], [-1.674, 10.22, -12.93], [-3.883, 3.997, -11.683], [-5.861, 7.966, -11.631], [-6.899, 4.048, -11.586], [1.611, 7.991, -11.521], [-2.028, 8.042, -11.477], [-1.613, 4.005, -11.405], [-6.041, 5.952, -9.97], [2.034, 5.963, -9.942], [-2.004, 10.176, -9.866], [-1.979, 1.918, -9.83], [-1.967, 6.058, -9.808], [-4.042, 5.991, -8.374], [-4.011, 10.012, -8.336], [0.063, 6.006, -8.324], [0.031, 2.003, -8.314], [-4.009, 2.03, -8.317], [-3.993, 4.019, -7.013], [-4.016, 7.997, -7.043], [0.008, -0.001, -7.012], [0.001, 4.008, -7.011], [0.014, 8.023, -7.018], [-5.995, 4.0, -5.718], [2.003, 3.999, -5.723], [2.011, 8.009, -5.718], [-1.997, 4.006, -5.72], [-2.005, 7.998, -5.741], [-2.001, 10.005, -4.164], [-6.003, 6.003, -4.164], [2.001, 6.003, -4.164], [-2.001, 2.001, -4.164], [-2.001, 6.003, -4.164], [0.0, 10.005, -2.616], [-4.002, 6.003, -2.616], [-4.002, 10.005, -2.616], [0.0, 2.001, -2.616], [0.0, 6.003, -2.616], [-4.002, 4.002, -1.308], [-4.002, 8.004, -1.308], [0.0, 0.0, -1.308], [0.0, 4.002, -1.308], [0.0, 8.004, -1.308], [-6.003, 4.002, 0.0], [2.001, 4.002, 0.0], [2.001, 8.004, 0.0], [-2.001, 4.002, 0.0], [-2.001, 8.004, 0.0], [-2.001, 10.005, 1.549], [-6.003, 6.003, 1.549], [2.001, 6.003, 1.549], [-2.001, 2.001, 1.549], [-2.001, 6.003, 1.549], [0.0, 10.005, 3.098], [-4.002, 6.003, 3.098], [-4.002, 10.005, 3.098], [0.0, 2.001, 3.098], [0.0, 6.003, 3.098], [-4.002, 4.002, 4.406], [-4.002, 8.004, 4.406], [0.0, 0.0, 4.406], [0.0, 4.002, 4.406], [0.0, 8.004, 4.406], [-6.013, 3.964, 5.704], [2.002, 4.011, 5.727], [2.004, 7.986, 5.725], [-1.998, 4.022, 5.738], [-1.996, 8.012, 5.722], [-6.071, 5.971, 7.197], [-2.044, 1.994, 7.237], [-1.988, 9.998, 7.275], [-1.901, 6.039, 7.286], [2.023, 6.004, 7.292], [-4.03, 6.008, 8.658], [-0.053, 1.963, 8.779], [0.084, 6.028, 8.887], [-0.002, 9.947, 8.906], [-3.968, 10.014, 8.974], [-3.912, 4.091, 10.009], [-4.297, 7.846, 10.086], [-0.032, 3.959, 10.067], [-0.114, 0.133, 10.27], [0.158, 7.852, 10.506], [-1.928, 9.729, 10.766], [-1.991, 4.015, 11.334], [1.824, 3.855, 11.482], [-5.845, 4.23, 11.453], [-2.742, 7.478, 11.846], [2.127, 7.987, 11.912], [-4.435, 5.988, 13.111], [-0.672, 8.248, 13.238], [1.504, 5.677, 13.248], [-1.984, 2.362, 13.25], [-1.457, 5.483, 13.197], [-3.654, 11.761, 13.339], [0.85, 2.607, 13.425], [-4.773, 3.049, 13.4], [-3.716, 8.91, 13.471], [-3.062, 4.405, 15.265], [-5.447, 7.65, 15.344], [-0.275, 4.052, 15.335], [-5.857, 4.824, 15.368], [-2.642, 7.2, 15.357], [-2.222, 9.994, 15.415], [0.534, 9.58, 15.518], [0.165, 6.804, 15.503], [-0.657, 1.234, 15.526], [-5.004, 10.448, 15.519], [-1.857, 2.849, 17.514], [-4.245, 6.003, 17.479], [1.36, 5.21, 17.52], [-1.06, 8.398, 17.555], [-3.413, 11.627, 17.538], [1.765, 8.024, 17.562], [-4.641, 3.206, 17.502], [-7.049, 6.428, 17.485], [-1.449, 5.616, 17.486], [-3.841, 8.808, 17.5], [0.564, 9.616, 19.607], [-5.841, 4.832, 19.593], [-0.244, 4.016, 19.573], [-2.649, 7.203, 19.596], [-5.041, 10.422, 19.608], [-0.638, 1.221, 19.597], [-3.051, 4.42, 19.593], [-5.437, 7.614, 19.585], [0.16, 6.809, 19.607], [-2.242, 10.014, 19.595], [-1.842, 2.826, 21.658], [-4.25, 6.03, 21.696], [1.362, 5.189, 21.654], [-1.05, 8.423, 21.664], [-3.425, 11.614, 21.658], [1.771, 8.004, 21.712], [-4.642, 3.223, 21.681], [-7.044, 6.421, 21.685], [-1.443, 5.618, 21.694], [-3.837, 8.814, 21.684]]}, "structure_relaxed_in_r2scan": {"lattice_angstrom": [[4.002, 8.004, 0.0], [-8.004, 4.002, 0.0], [-2.12, -1.779, 39.115]], "species": ["Al", "Al", "Al", "Al", "Al", "Al", "Al", "Al", "Al", "Al", "Al", "Al", "Sc", "Sc", "Sc", "Sc", "Al", "Al", "Sc", "P", "P", "P", "P", "P", "P", "In", "In", "In", "In", "In", "P", "P", "P", "P", "P", "Ga", "Ga", "Ga", "Ga", "Ga", "P", "P", "P", "P", "P", "In", "In", "In", "In", "In", "P", "P", "P", "P", "P", "Ga", "Ga", "Ga", "Ga", "Ga", "P", "P", "P", "P", "P", "In", "In", "In", "In", "In", "P", "P", "P", "P", "P", "Ga", "Ga", "Ga", "Ga", "Ga", "P", "P", "P", "P", "P", "In", "In", "In", "In", "In", "P", "P", "P", "P", "P", "Ga", "Ga", "Ga", "Ga", "Ga", "Sc", "P", "P", "P", "P", "P", "Sc", "Sc", "Sc", "Sc", "Al", "Sc", "Al", "Al", "Al", "Al", "Al", "Al", "Al", "Al", "Al", "Al", "Al", "Al", "Al", "Sc", "Sc", "Sc", "Sc", "Sc", "Al", "Al", "Al", "Al", "Al", "Al", "Al", "Al", "Al", "Al", "Al", "Al", "Al", "Al", "Al", "Sc", "Sc", "Sc", "Sc", "Sc", "Al", "Al", "Al", "Al", "Al"], "cartesian_positions_angstrom": [[2.292, 8.591, -15.444], [-6.508, 6.985, -15.421], [-1.343, 3.424, -15.411], [1.86, 5.771, -15.37], [-0.927, 6.242, -15.374], [-3.751, 6.645, -15.368], [-6.882, 4.106, -15.37], [-4.163, 3.748, -15.312], [-0.519, 9.017, -15.307], [-3.33, 9.41, -15.303], [-0.038, 1.751, -13.592], [-2.557, 5.216, -13.46], [0.251, 4.509, -13.3], [-2.7, 2.177, -13.233], [-5.333, 5.486, -13.254], [3.209, 7.077, -13.219], [-0.184, 7.539, -13.036], [-3.954, 8.114, -13.017], [-1.701, 10.238, -12.942], [-3.923, 4.012, -11.644], [-5.872, 7.997, -11.606], [-6.932, 4.068, -11.606], [1.575, 8.007, -11.487], [-2.05, 7.993, -11.549], [-1.62, 4.003, -11.392], [-6.01, 5.938, -10.001], [2.039, 5.974, -9.939], [-1.968, 10.156, -9.93], [-1.97, 1.934, -9.823], [-1.973, 6.068, -9.829], [-4.032, 5.992, -8.365], [-3.976, 10.014, -8.353], [0.054, 6.006, -8.327], [0.054, 1.992, -8.321], [-4.005, 2.021, -8.316], [-3.99, 4.013, -7.02], [-4.01, 8.004, -7.053], [0.023, -0.01, -7.02], [-0.001, 4.001, -7.02], [0.018, 8.015, -7.019], [-5.988, 4.002, -5.708], [2.004, 4.003, -5.718], [2.019, 8.007, -5.712], [-1.996, 4.005, -5.712], [-2.004, 8.001, -5.73], [-2.001, 10.005, -4.164], [-6.003, 6.003, -4.164], [2.001, 6.003, -4.164], [-2.001, 2.001, -4.164], [-2.001, 6.003, -4.164], [0.0, 10.005, -2.616], [-4.002, 6.003, -2.616], [-4.002, 10.005, -2.616], [0.0, 2.001, -2.616], [0.0, 6.003, -2.616], [-4.002, 4.002, -1.308], [-4.002, 8.004, -1.308], [0.0, 0.0, -1.308], [0.0, 4.002, -1.308], [0.0, 8.004, -1.308], [-6.003, 4.002, 0.0], [2.001, 4.002, 0.0], [2.001, 8.004, 0.0], [-2.001, 4.002, 0.0], [-2.001, 8.004, 0.0], [-2.001, 10.005, 1.549], [-6.003, 6.003, 1.549], [2.001, 6.003, 1.549], [-2.001, 2.001, 1.549], [-2.001, 6.003, 1.549], [0.0, 10.005, 3.098], [-4.002, 6.003, 3.098], [-4.002, 10.005, 3.098], [0.0, 2.001, 3.098], [0.0, 6.003, 3.098], [-4.002, 4.002, 4.406], [-4.002, 8.004, 4.406], [0.0, 0.0, 4.406], [0.0, 4.002, 4.406], [0.0, 8.004, 4.406], [-6.01, 3.972, 5.697], [2.004, 4.011, 5.718], [2.002, 7.983, 5.712], [-2.0, 4.023, 5.731], [-1.998, 8.017, 5.717], [-6.055, 5.973, 7.214], [-2.042, 1.986, 7.245], [-1.989, 10.007, 7.29], [-1.908, 6.041, 7.294], [2.021, 6.0, 7.305], [-4.024, 6.025, 8.683], [-0.047, 1.96, 8.77], [0.077, 6.041, 8.887], [-0.004, 9.952, 8.891], [-3.972, 10.036, 8.966], [-3.904, 4.084, 10.017], [-4.271, 7.866, 10.132], [-0.027, 3.956, 10.054], [-0.113, 0.131, 10.278], [0.139, 7.88, 10.494], [-1.947, 9.747, 10.836], [-1.971, 3.997, 11.317], [1.821, 3.836, 11.475], [-5.834, 4.258, 11.454], [-2.724, 7.44, 11.904], [2.115, 8.026, 11.896], [-4.475, 5.987, 13.13], [-0.652, 8.25, 13.234], [1.534, 5.677, 13.241], [-1.993, 2.379, 13.252], [-1.46, 5.505, 13.138], [-3.643, 11.746, 13.339], [0.832, 2.576, 13.417], [-4.758, 3.04, 13.404], [-3.714, 8.905, 13.484], [-3.076, 4.406, 15.276], [-5.456, 7.66, 15.36], [-0.284, 4.057, 15.35], [-5.878, 4.821, 15.386], [-2.63, 7.199, 15.373], [-2.222, 9.982, 15.448], [0.528, 9.567, 15.522], [0.177, 6.824, 15.502], [-0.656, 1.23, 15.516], [-5.009, 10.462, 15.514], [-1.862, 2.833, 17.516], [-4.252, 6.005, 17.487], [1.367, 5.218, 17.526], [-1.045, 8.392, 17.575], [-3.428, 11.63, 17.548], [1.765, 8.021, 17.573], [-4.647, 3.207, 17.474], [-7.053, 6.432, 17.463], [-1.451, 5.613, 17.464], [-3.837, 8.809, 17.468], [0.564, 9.62, 19.605], [-5.846, 4.818, 19.581], [-0.246, 4.005, 19.57], [-2.647, 7.207, 19.585], [-5.047, 10.422, 19.599], [-0.642, 1.219, 19.598], [-3.054, 4.41, 19.57], [-5.442, 7.614, 19.569], [0.159, 6.807, 19.602], [-2.245, 10.014, 19.585], [-1.845, 2.829, 21.654], [-4.247, 6.019, 21.65], [1.352, 5.186, 21.635], [-1.052, 8.429, 21.652], [-3.432, 11.596, 21.644], [1.77, 8.004, 21.698], [-4.653, 3.217, 21.67], [-7.055, 6.415, 21.67], [-1.444, 5.618, 21.68], [-3.843, 8.811, 21.672]]}}], "notes_on_the_results": {"notes": ["in cells 1 and 2 the two interfaces together are rich in the semiconductor's anions, as the search could choose among a face's endings and add atoms; a real contact with fewer to draw on could have another barrier", "the search could add or remove atoms at the chemical potentials given, as if from a reservoir, and the interface energy includes what that gained; had the two crystals been their only source, with pure elements left over or the alloy's proportions shifted, the same cells would give 1.03 J/m², or less if those elements reacted in turn", "along (001) this ordered alloy is a stack of pure planes, and the search tried only three of each face's four endings, so which parent compound's layer meets the contact, and a surplus of up to a plane, may come from that limit or from only a slight preference"]}, "run_times": ["structure search with the learned potential PET-MAD, 2 runs (124 to 155 atoms): 890 to 916 s each on 16 vCPUs (AMD EPYC).", "r²SCAN relaxation in our DFT code, 2 runs (124 to 155 atoms): 58 to 99 s each on 16 vCPUs (AMD EPYC).", "r²SCAN single point in our DFT code (124 atoms): 277 s on 16 vCPUs (AMD EPYC).", "r²SCAN single point in our DFT code (155 atoms): 201 s on 16 vCPUs (AMD EPYC)."]}